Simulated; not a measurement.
{"property": "migration barrier, by several methods", "host": "Ga2O3", "host_structure": "β-phase", "defect": "interstitial Ta", "charge": 3, "unpaired_electrons": 0, "definition": "The highest point of the lowest path that was found on which the guest can travel without end in at least one direction, counted from the defect's lowest form (a form is a relaxed local minimum), at a fixed charge and spin. As for diffusion in equilibrium, the path needn't pass through that form, though a guest that starts there has to get out of it first. The guest may take a host atom's site while that atom stays beside it (within 3.3 Å for the lowest form, unless the path has a lower one, and about 4.5 Å on the way, or 0.3 Å more in the larger cell). It leaves out the energy to form the defect, and any trapping at others. That path is r²SCAN's, for travel along [0 0 1]. A rough first look in r²SCAN tried the charges +5, +4, +3 and +2, and set aside +2, for which it had no lowest form that held its carriers. This one was taken as the lowest of the rest over part of the gap. It needn't be the stable one at a given Fermi level.", "in_every_method": "The structures are r²SCAN's, in fixed supercells on the host's r²SCAN lattice, and the other methods' values are at those. A method shares the doubts of those that it builds on. There is no zero-point, thermal or spin–orbit term, and the two functionals have no added dispersion term. The values are for supercells with no spin polarisation, and a state with opposite moments on two parts of the defect can be lower. A charged cell has a uniform background, and no correction, which would nearly cancel in a barrier.", "check_against_measurements": "The only measured barriers of interstitials in oxides were of H, Li and He in TiO₂, SnO₂ and In₂O₃. The methods agreed far better with each other than with those. The search can miss a lower form or path, which no later method would mend, and a measured barrier can include trapping or be along a harder direction.", "methods": [{"method": "r²SCAN", "program": "dft", "how": "Plane-wave PAW DFT, on the host's r²SCAN lattice, with the supercell fixed and all atoms free. Forms were relaxed from many starts and joined by climbing-image elastic bands, in r²SCAN at 420 eV, in 90 sites with one mean-value k-point. The search then went on from its low forms and hops in 240 sites with one mean-value k-point. In all it took 192 relaxations and 177 bands in r²SCAN. r²SCAN's barrier is from single points on the deciding structures, at 520 eV with 2×2×2 k-points. Those runs were made earlier, and aren't among the times below.", "known_error": "It missed 5 measured barriers in oxides by 0.42 eV on average (at worst 1.16 too low).", "doubts": ["Some of these results are doubtful; see the notes after them."], "barrier_eV": 1.3, "notes_on_the_results": {"doubts": ["In r²SCAN a form with the displaced host atom further from the guest, or the host further rearranged, lies up to 0.5 eV below the lowest compact form. It isn't the zero here, so the barrier may be too low by that much, or the defect may break up before it travels."]}}, {"method": "HSE06", "program": "dft", "how": "r²SCAN's value, plus the change from r²SCAN to HSE06 in self-consistent single points, in 90 sites at 520 eV with one mean-value k-point.", "known_error": "It missed 5 measured barriers in oxides by 0.44 eV on average (at worst 1.17 too low).", "barrier_eV": 1.33}, {"method": "RPA+ on r²SCAN's orbitals", "program": "dft", "how": "r²SCAN's value, plus the change from r²SCAN to exact exchange with random-phase correlation and a local short-range correction, evaluated once on r²SCAN's orbitals. That is for the whole cell of 90 sites at 500 eV, without the cores' correlation, at the one k-point (½, ½, 0).", "known_error": "It missed 5 measured barriers in oxides by 0.47 eV on average (at worst 1.16 too low). Another k-point moved its change by up to 0.24 eV in a test with a small gap, and by 0.03 or less in four others.", "barrier_eV": 1.38, "each_run_with_its_scf": ["25.6 minutes on 32 vCPUs, with 22 GiB", "22.5 minutes on 32 vCPUs, with 22 GiB"]}, {"method": "RPA+ on HSE06's orbitals", "program": "dft", "how": "HSE06's value, plus the change from HSE06 to exact exchange with random-phase correlation and a local short-range correction, evaluated once on HSE06's orbitals. That is for the whole cell of 90 sites at 500 eV, without the cores' correlation, at the one k-point (½, ½, 0).", "known_error": "It missed 5 measured barriers in oxides by 0.47 eV on average (at worst 1.16 too low). Other k-points moved its change by up to 0.05 eV in five hops in Si and Ge.", "barrier_eV": 1.4, "each_run_with_its_scf": ["33.5 minutes on 32 vCPUs, with 32 GiB", "32.7 minutes on 32 vCPUs, with 32 GiB"]}, {"method": "CCSD(T) embedded in RPA+", "program": "dft", "how": "The value in RPA+ on HSE06's orbitals, plus the change when coupled cluster with singles, doubles and perturbative triples replaces it for a region around the defect, in the same cell and at the same k-point. It keeps about 8 to 11 virtual natural orbitals for each occupied one, with an MP2 correction for more. The rest of the crystal stays in RPA+.", "known_error": "It missed 5 measured barriers in oxides by 0.46 eV on average (at worst 1.13 too low). A larger region or more virtual orbitals moved it by up to 0.03 eV in five simple closed-shell hops.", "why_null": "It wasn't run, since a region of whole shells, with all the nearest neighbours of the atoms that change, would have over about 48 occupied orbitals, the limit that was set for these machines' memory.", "barrier_eV": null}], "structures": {"about": "r²SCAN's places in the smaller cell, in Å, of the atoms near the change, at the minimum and then at the saddle, where like atoms are paired by nearness. The saddle needn't lie beside the minimum, so the arrows needn't show a single hop, and an atom's periodic image may be nearer to the guest than the place that is shown.", "unit_cell_ang": [[12.255, 0.0, 0.0], [0.0, 3.039, 0.0], [-1.386, 0.0, 5.64]], "supercell_ang": [[0.0, -9.117, 0.0], [7.513, -4.558, -5.64], [10.869, 0.0, 5.64]], "atoms": ["Ta 0.00 0.00 0.00 → -2.32 -1.41 -0.70", "Ga -0.88 1.53 -3.91 → -0.18 1.49 -2.65", "Ga -2.97 -1.56 -0.43 → -4.40 -0.14 -0.60", "Ga 1.10 0.68 -2.21 → 0.13 0.13 0.32", "O -5.85 0.02 -0.95 → -6.14 0.00 -0.99", "O -3.52 -1.58 -2.16 → -3.29 -1.66 -2.28", "O 0.33 1.76 -0.86 → 0.39 1.58 -0.92", "O -1.29 3.03 -2.96 → -1.16 3.01 -2.99", "O -2.01 -3.06 -0.05 → -1.98 -3.12 0.04", "O -1.33 -0.04 -3.01 → -1.24 -0.05 -2.81", "O -4.28 -1.53 0.89 → -4.19 -1.54 0.85", "O 1.02 1.44 -3.96 → 1.13 1.48 -3.98", "O 1.89 -0.04 0.78 → 1.91 -0.03 0.89", "O -1.97 0.01 -0.19 → -1.74 0.25 0.09", "O 2.93 0.11 -2.20 → 2.65 0.00 -2.17", "O 0.14 -1.74 -0.94 → -0.14 -1.50 -0.92", "O -0.19 1.48 1.61 → -0.15 1.59 1.67", "O -4.30 1.51 0.89 → -4.32 1.42 0.75", "O -2.77 1.53 -4.73 → -2.92 1.50 -4.75", "O -0.16 -1.45 1.55 → -0.22 -1.52 1.62", "O -0.64 2.94 -5.67 → -0.69 3.03 -5.74", "O -0.64 0.11 -5.68 → -0.60 0.01 -5.65", "Ga -3.02 1.55 -0.45 → -2.78 1.68 -0.43", "O -3.53 1.52 -2.19 → -3.39 1.54 -2.18", "Ga -1.73 1.52 -6.30 → -1.62 1.49 -6.08", "Ga -0.23 -1.55 -2.77 → -0.15 -1.56 -2.80", "Ga -6.16 -1.47 0.18 → -6.42 -1.64 0.37", "Ga -6.21 1.52 0.22 → -6.34 1.61 0.27", "Ga 3.42 1.60 -3.45 → 3.08 1.52 -3.34", "O 2.75 2.95 -2.21 → 2.69 3.02 -2.18", "O 1.17 -1.50 -4.02 → 1.19 -1.53 -4.02", "Ga -3.18 3.11 -3.27 → -3.07 3.04 -3.36", "Ga -3.21 -0.07 -3.27 → -3.08 0.04 -3.48", "O -6.36 -0.06 1.62 → -6.35 -0.04 1.59", "Ga 1.67 1.58 2.39 → 1.68 1.59 2.36", "Ga -4.47 -0.01 2.33 → -4.44 -0.02 2.37", "Ga -0.10 3.14 0.28 → 0.01 3.09 0.24", "Ga -2.98 -4.57 -0.42 → -3.05 -4.55 -0.42", "Ga 1.74 -1.51 2.22 → 1.66 -1.53 2.31", "Ga 3.38 0.00 -0.36 → 3.23 0.00 -0.43", "Ga -0.19 4.48 -2.70 → -0.15 4.52 -2.68", "Ga -0.09 -3.14 0.26 → 0.01 -3.10 0.31", "O -1.18 -3.09 -3.00 → -1.16 -3.08 -2.98", "Ga -6.32 0.02 -2.72 → -6.44 0.01 -2.88", "Ga 1.35 0.00 -5.47 → 1.33 0.01 -5.46", "O -5.84 -3.01 -0.90 → -5.87 -2.98 -0.92", "Ga 3.12 -1.55 -3.40 → 3.08 -1.48 -3.30", "Ga -3.07 -3.06 -3.36 → -3.05 -3.14 -3.47"]}, "run_times": ["r²SCAN single point, in the DFT code, 2 runs (91 atoms): 9 s each on 16 vCPUs (Intel Xeon).", "HSE06 single point, in the DFT code, 2 runs (91 atoms): 55 to 76 s each on 16 vCPUs (AMD EPYC, Intel Xeon).", "RPA+ single point on r²SCAN's orbitals, in the DFT code, 2 runs (91 atoms): 1,351 to 1,537 s each on 32 vCPUs (AMD EPYC).", "RPA+ single point on HSE06's orbitals, in the DFT code, 2 runs (91 atoms): 1,962 to 2,013 s each on 32 vCPUs (AMD EPYC)."]}